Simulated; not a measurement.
{"formula": "Ag2As3", "space_group": "C2/m", "property": "effective masses", "method": {"name": "r²SCAN without spin–orbit coupling or phonons, as the bare bands' conductivity masses, averaged over each edge's carriers at 300 K", "program": "The DFT code and BoltzTraP2 26.3.1"}, "notes": ["A carrier's mass is the harmonic mean over directions.", "The distance to the next band is the least at one k-point, among the states within 0.1 eV of the edge.", "Coordinates of k are in the reciprocal axes of the conventional cell."], "caution": "Some of these results are doubtful; see the notes after them.", "structure": {"cell": {"a": 6.261, "b": 15.737, "c": 5.025, "beta": 111.74}, "sites": [["Ag", "4e", 0.25, 0.25, 0], ["Ag", "4h", 0, 0.0974, 0.5], ["As", "4i", 0.3016, 0, 0.9992], ["As", "8j", 0.187, 0.3772, 0.6903]], "relaxed_in": "r²SCAN", "starting_structure": "a calculated one from the Alexandria database"}, "values": {"electron_mass_mₑ": 0.27, "electron_masses_by_direction_mₑ": {"at 18° from the normal to the bc plane": 0.19, "at 18° from c": 0.21, "along b": 1.1}, "electron_density_of_states_mass_mₑ": 0.82, "effective_density_of_conduction_states_at_300_K_per_cm3": 1.9e+19, "conduction_bottom_at": "near k = (0.34, 0.69, 0.19)", "distance_to_the_next_conduction_band_eV": 0.47, "hole_mass_mₑ": 0.68, "hole_masses_by_direction_mₑ": {"at 2° from [101]": 0.39, "along b": 0.95, "at 11° from [10−1]": 1.3}, "hole_density_of_states_mass_mₑ": 2.5, "effective_density_of_valence_states_at_300_K_per_cm3": 9.8e+19, "valence_top_at": "near k = (0.02, 0.25, 0.13)", "distance_to_the_next_valence_band_eV": 0.02}, "ground_state": {"method": "r²SCAN", "program": "dft", "energy_above_hull_meV_per_atom": 56, "magnetic_order": "none"}, "notes_on_the_results": {"notes": ["The gap of these bands, 0.44 eV, is well under HSE06's with spin–orbit coupling, 0.76, so a light band's mass is probably too light.", "The remaining notes are on the crystal's structure and ground state.", "In r²SCAN, a gap as narrow as this crystal's is often half the real one, or less."], "on_the_method": {"known_error": "These bands' gap is far from HSE06's, which our tests don't cover, and a light band's mass can then be off by a factor of two or more."}}, "run_times": {"this_property": ["r²SCAN single point with band energies, 5 runs (10 atoms, 108 k-points): from 11 s (bands at 84 k-points) to 23 s (bands at 274 k-points) on 16 vCPUs (AMD EPYC), summing to 88 s.", "r²SCAN single point with band energies (10 atoms, 108 k-points, bands at 1 k-point): 13 s on 4 vCPUs (AMD EPYC).", "BoltzTraP2, band interpolation and Boltzmann transport (10 atoms, 3 bands, 574 irreducible k-points): 6 s on 4 vCPUs (AMD EPYC).", "Together these used 25 vCPU-minutes."]}}